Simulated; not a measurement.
{"formula": "LiHg3", "space_group": "P6_3/mmc", "property": "Bader charges", "method": {"name": "r²SCAN, with Bader's analysis of the density", "program": "our DFT code", "known_error": "In our tests on over 100 crystals, our DFT code's and VASP's mean charges of an element differed by 0.01 e in the median, and by about 0.3 e at most, in perchlorates, where our DFT code's match a calculation with all the electrons."}, "notes": ["A Bader charge is not an oxidation state: in a salt it's usually smaller, and in an alloy it also counts how the atoms share the space.", "Our own script averages the atoms' charges, and gives any maximum of the density on a bond between two like atoms of a non-metal or metalloid to those atoms.", "Electrons between the atoms, as in an electride, count as an atom's unless the density has a maximum there.", "The values leave out spin–orbit coupling."], "caution": "The crystal's structure or ground state is in some doubt; see the notes after the results.", "values": {"mean_charges_e": {"Li": 0.89, "Hg": -0.3}, "mean_basin_volumes_Å3": {"Li": 4.1, "Hg": 27.3}}, "structure": {"cell": {"a": 6.415, "c": 4.824}, "sites": [["Li", "2c", "1/3", "2/3", 0.25], ["Hg", "6h", 0.8285, 0.657, 0.25]], "relaxed_in": "r²SCAN", "starting_structure": "a calculated one from the Materials Project"}, "ground_state": {"method": "r²SCAN", "program": "our DFT code", "energy_above_hull_meV_per_atom": 7, "magnetic_order": "none"}, "notes_on_the_results": {"notes": ["The remaining notes are on the crystal's structure and ground state.", "Learned potentials relaxed some other structures of this formula and put them higher, and DFT didn't calculate them, so one may still be lower."]}, "run_times": {"this_property": ["Our DFT code, r²SCAN single point with Bader charges (8 atoms, 704 k-points): 12 s on 4 vCPUs (AMD EPYC)."]}}